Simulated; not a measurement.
{"material": "amorphous Ba₂Sc₂O₅ on SiGe₃", "family": "amorphous insulators on silicon, germanium and other cubic channels", "design": {"channel": "SiGe3", "host": "Sc", "guest": "Ba", "share": 0.5, "nitrogen": 0}, "what": "one periodic stack of amorphous Ba₂Sc₂O₅ and SiGe₃(001), with two interfaces", "formula": "Ba26Sc26Ge64O81Si24", "method": "A stack is periodic, with two abrupt interfaces on SiGe₃(001), and has no native oxide, interlayer, hydrogen or fixed charge. The insulator has just enough extra anions to take the electrons of the faces' cut bonds. The channel is an unstrained, ordered cell of eight atoms, and not a random alloy. The insulator was melted and quenched between the faces by the learned potential PET-MAD, with every mass set to 25 u, under restraints that keep the channel whole, its back bonds free of anions, the anions apart and the film unpolarised. Then r²SCAN relaxed it for up to about eight steps at one k-point, with the channel's inner planes held, and lined up the two sides by the potentials at their atoms. The insulator's edges are medians over 6 cells of the glass alone, which PET-MAD quenched and r²SCAN relaxed. They are from PBE0 with 1/ε∞ of exact exchange, in one snapshot of PET-MAD's zero-point and 300 K vibrations. The channel's edges are HSE06's at r²SCAN's lattice, with the valence edge raised as spin–orbit coupling raises r²SCAN's. The code is our DFT code, but for the channel's lattice and spin–orbit shift and the glass's ε∞, which are VASP's.", "check_against_measurements": {"summary": "This method failed its check, against internal photoemission from one group on 12 channels and photoemission from seven groups on silicon. Between channels, a change in the insulator's conduction edge over the channel's valence edge was 0.68 eV off (root mean square), where 0.5 was allowed and predicting no change gives 0.70. A change of insulator was 0.69 eV off for electrons, against 0.64, and 0.87 for holes, against 0.92. Without silica, both were about twice as far off as predicting no change. Against internal photoemission, the conduction edges of insulators other than silica lay 0.5 eV too low on silicon, on average, and 0.5 eV too high on germanium. Barriers for holes were 0.7 eV too high on average, and Al₂O₃'s and HfO₂'s on silicon 0.9 to 2.3 eV too high. Nine of the alloy channels weren't compared, SiGe among them. The channel's gap, which the barrier for electrons subtracts, is unchecked, as are the density, the permittivity and the bonds.", "properties": {}}, "caveats": ["The potential feels no long-range field, and it sets where the ions near the interface end up, and so the interface's dipole. Melting eight pairs again in r²SCAN moved their mean barriers by up to 0.7 eV, and the standard errors leave that out.", "A stack has a gap if r²SCAN gives it over 0.3 eV at its one k-point. The others are averaged in, and the mean is unsound if they are the majority.", "By our own rule, a cell is partly crystallised if its cations' strongest Bragg peak is over half a perfect crystal's. Glassy ones have 0.15 to 0.4 of it, and some lie between.", "The hybrid's gaps of these glasses can miss those of real films by about 2 eV either way. Silica's is 9.9 eV against a measured 8.9 (Afanas'ev and Stesmans, 2000)."], "this_stack": {"electron_barrier_ev": 2.107, "hole_barrier_ev": 1.817, "r2scan_gap_at_one_k_point_ev": 0.067}, "mean_of_all_stacks": {"electron_barrier_ev": 2.012, "hole_barrier_ev": 1.912, "percent_with_a_gap": 70.0}, "partly_crystallised": false, "strongest_bragg_peak_of_the_cations": 0.169, "mean_atom_of_the_channel_faces": {"bonds_to_insulator_anions": 2.0, "bonds_to_insulator_cations": 0.125, "bonds_along_the_face": 0.0, "share_with_under_four_bonds": 0.062}, "largest_force_left_ev_angstrom": 0.071, "quench_ps": 13.8, "structure_from_learned_potential": {"lattice_angstrom": [[11.229, 0.0, 0.0], [0.0, 11.229, 0.0], [0.0, 0.0, 36.979]], "sites_fractional": [["Ge", 0.0224, 0.0068, 0.3789], ["Ge", 0.1824, 0.2418, 0.3959], ["Ge", 0.9785, 0.4844, 0.3772], ["Ge", 0.2585, 0.7772, 0.3808], ["Ge", 0.4656, 0.0024, 0.3809], ["Ge", 0.7542, 0.2879, 0.3786], ["Ge", 0.5225, 0.5134, 0.3769], ["Ge", 0.7182, 0.742, 0.3835], ["Ge", 0.3535, 0.1483, 0.3432], ["Ge", 0.3694, 0.6253, 0.3444], ["Ge", 0.8688, 0.1277, 0.3459], ["Ge", 0.8646, 0.6341, 0.3433], ["Si", 0.1241, 0.3674, 0.3437], ["Si", 0.1281, 0.8772, 0.3378], ["Si", 0.6285, 0.3855, 0.3358], ["Si", 0.6123, 0.8822, 0.3448], ["Si", 0.2544, 0.0053, 0.3037], ["Si", 0.2464, 0.4959, 0.3063], ["Si", 0.7456, 0.9979, 0.307], ["Si", 0.7548, 0.5069, 0.3026], ["Ge", 0.9992, 0.2473, 0.3052], ["Ge", 0.9991, 0.7494, 0.3043], ["Ge", 0.4996, 0.2482, 0.3041], ["Ge", 0.498, 0.7523, 0.3053], ["Ge", 0.1264, 0.1236, 0.2657], ["Ge", 0.3736, 0.3764, 0.2657], ["Ge", 0.1264, 0.6236, 0.2657], ["Ge", 0.3736, 0.8764, 0.2657], ["Ge", 0.6264, 0.1236, 0.2657], ["Ge", 0.8736, 0.3764, 0.2657], ["Ge", 0.6264, 0.6236, 0.2657], ["Ge", 0.8736, 0.8764, 0.2657], ["Ge", 0.0014, 0.9986, 0.2269], ["Ge", 0.2486, 0.2514, 0.2269], ["Ge", 0.0014, 0.4986, 0.2269], ["Ge", 0.2486, 0.7514, 0.2269], ["Ge", 0.5014, 0.9986, 0.2269], ["Ge", 0.7486, 0.2514, 0.2269], ["Ge", 0.5014, 0.4986, 0.2269], ["Ge", 0.7486, 0.7514, 0.2269], ["Ge", 0.3736, 0.1236, 0.1889], ["Ge", 0.3736, 0.6236, 0.1889], ["Ge", 0.8736, 0.1236, 0.1889], ["Ge", 0.8736, 0.6236, 0.1889], ["Si", 0.1264, 0.3764, 0.1889], ["Si", 0.1264, 0.8764, 0.1889], ["Si", 0.6264, 0.3764, 0.1889], ["Si", 0.6264, 0.8764, 0.1889], ["Si", 0.2486, 0.9986, 0.1518], ["Si", 0.2486, 0.4986, 0.1518], ["Si", 0.7486, 0.9986, 0.1518], ["Si", 0.7486, 0.4986, 0.1518], ["Ge", 0.0014, 0.2514, 0.1518], ["Ge", 0.0014, 0.7514, 0.1518], ["Ge", 0.5014, 0.2514, 0.1518], ["Ge", 0.5014, 0.7514, 0.1518], ["Ge", 0.1264, 0.1236, 0.1139], ["Ge", 0.3736, 0.3764, 0.1139], ["Ge", 0.1264, 0.6236, 0.1139], ["Ge", 0.3736, 0.8764, 0.1139], ["Ge", 0.6264, 0.1236, 0.1139], ["Ge", 0.8736, 0.3764, 0.1139], ["Ge", 0.6264, 0.6236, 0.1139], ["Ge", 0.8736, 0.8764, 0.1139], ["Ge", 0.0026, 0.9998, 0.0734], ["Ge", 0.2471, 0.254, 0.0731], ["Ge", 0.0, 0.5026, 0.075], ["Ge", 0.2489, 0.7528, 0.0758], ["Ge", 0.4993, 0.0012, 0.075], ["Ge", 0.7481, 0.2535, 0.0754], ["Ge", 0.5005, 0.5008, 0.0738], ["Ge", 0.749, 0.7529, 0.074], ["Ge", 0.372, 0.1224, 0.0355], ["Ge", 0.3786, 0.6358, 0.0375], ["Ge", 0.8693, 0.1254, 0.0375], ["Ge", 0.8781, 0.629, 0.0362], ["Si", 0.1284, 0.3894, 0.036], ["Si", 0.1329, 0.876, 0.0365], ["Si", 0.6356, 0.3855, 0.0365], ["Si", 0.6251, 0.8799, 0.0376], ["Si", 0.2743, 0.9703, 0.9978], ["Si", 0.238, 0.5367, 0.9993], ["Si", 0.7305, 0.0183, 0.0002], ["Si", 0.7745, 0.4937, 0.9977], ["Ge", 0.9736, 0.2779, 0.002], ["Ge", 0.0223, 0.7381, 0.9972], ["Ge", 0.5285, 0.2358, 0.0015], ["Ge", 0.5003, 0.7634, 0.9971], ["Sc", 0.4906, 0.631, 0.5427], ["Sc", 0.4923, 0.3241, 0.5333], ["Ba", 0.3349, 0.5177, 0.7555], ["O", 0.9177, 0.1785, 0.8816], ["O", 0.865, 0.4989, 0.4858], ["O", 0.9138, 0.5333, 0.574], ["O", 0.109, 0.3692, 0.4829], ["O", 0.9877, 0.3396, 0.8148], ["O", 0.4073, 0.775, 0.5234], ["O", 0.4272, 0.6441, 0.8164], ["O", 0.6675, 0.2832, 0.8851], ["O", 0.2045, 0.0421, 0.479], ["O", 0.5117, 0.0599, 0.4237], ["Ba", 0.5945, 0.3958, 0.8281], ["Ba", 0.9742, 0.7131, 0.4546], ["Ba", 0.4449, 0.909, 0.9135], ["Sc", 0.3023, 0.0263, 0.8445], ["O", 0.1956, 0.8796, 0.8464], ["O", 0.6223, 0.6195, 0.3991], ["O", 0.0573, 0.5945, 0.8528], ["Sc", 0.6029, 0.8123, 0.7344], ["O", 0.4578, 0.9011, 0.8388], ["Sc", 0.557, 0.3129, 0.6401], ["Sc", 0.554, 0.0012, 0.803], ["Sc", 0.5612, 0.7286, 0.8372], ["O", 0.1685, 0.6701, 0.7926], ["O", 0.4599, 0.3317, 0.7716], ["O", 0.7547, 0.6986, 0.7345], ["Ba", 0.6649, 0.4719, 0.7255], ["O", 0.7222, 0.2589, 0.6425], ["O", 0.7759, 0.8025, 0.4227], ["O", 0.4182, 0.4797, 0.5211], ["O", 0.3018, 0.2621, 0.4257], ["O", 0.6715, 0.2536, 0.4174], ["Ba", 0.9437, 0.3955, 0.9006], ["Sc", 0.7885, 0.7272, 0.674], ["Sc", 0.0662, 0.4974, 0.8028], ["Sc", 0.4845, 0.2459, 0.43], ["O", 0.1913, 0.7676, 0.4246], ["O", 0.4917, 0.3102, 0.5891], ["O", 0.1079, 0.4663, 0.7474], ["Ba", 0.0102, 0.2488, 0.7466], ["O", 0.0196, 0.2239, 0.9603], ["O", 0.9375, 0.073, 0.7994], ["O", 0.2507, 0.4028, 0.8188], ["O", 0.9747, 0.7869, 0.9555], ["Ba", 0.4964, 0.6329, 0.6582], ["O", 0.5016, 0.4116, 0.682], ["O", 0.2705, 0.0666, 0.5985], ["O", 0.7059, 0.5779, 0.6625], ["O", 0.8713, 0.3926, 0.9851], ["Ba", 0.6903, 0.8333, 0.5659], ["Sc", 0.797, 0.6903, 0.789], ["O", 0.5372, 0.9916, 0.5884], ["O", 0.6644, 0.6376, 0.5267], ["O", 0.6722, 0.8455, 0.7987], ["O", 0.5462, 0.7079, 0.8914], ["O", 0.5969, 0.0617, 0.9065], ["O", 0.8581, 0.3947, 0.399], ["O", 0.1403, 0.6401, 0.4975], ["O", 0.9172, 0.8028, 0.8102], ["O", 0.2175, 0.0223, 0.9617], ["Sc", 0.0735, 0.7545, 0.8293], ["O", 0.161, 0.358, 0.8984], ["O", 0.2326, 0.2116, 0.744], ["O", 0.7109, 0.008, 0.5091], ["O", 0.9172, 0.5657, 0.7778], ["O", 0.3836, 0.8811, 0.9873], ["Sc", 0.0867, 0.1915, 0.482], ["Sc", 0.3071, 0.2482, 0.789], ["Sc", 0.9693, 0.5504, 0.7257], ["Sc", 0.7893, 0.5134, 0.5357], ["O", 0.4751, 0.4347, 0.4157], ["O", 0.0543, 0.2482, 0.4233], ["Ba", 0.284, 0.5836, 0.8653], ["Sc", 0.9564, 0.3815, 0.4537], ["Sc", 0.0064, 0.1803, 0.8346], ["O", 0.1687, 0.0779, 0.3902], ["O", 0.9573, 0.6459, 0.6768], ["O", 0.4693, 0.6992, 0.7309], ["O", 0.3115, 0.4821, 0.9666], ["O", 0.526, 0.9693, 0.7496], ["O", 0.5146, 0.6922, 0.5918], ["O", 0.6871, 0.6053, 0.8222], ["O", 0.0737, 0.179, 0.5361], ["O", 0.3518, 0.1336, 0.888], ["O", 0.353, 0.8988, 0.3994], ["Ba", 0.0114, 0.7181, 0.6093], ["O", 0.6895, 0.0879, 0.826], ["O", 0.1344, 0.6268, 0.9854], ["Ba", 0.2452, 0.2591, 0.9537], ["Sc", 0.2284, 0.7494, 0.5288], ["O", 0.6789, 0.3733, 0.5342], ["Ba", 0.433, 0.1667, 0.7167], ["Ba", 0.766, 0.7807, 0.9231], ["O", 0.3811, 0.1622, 0.5396], ["Ba", 0.6407, 0.4782, 0.4641], ["O", 0.2149, 0.6616, 0.5749], ["Ba", 0.4858, 0.0057, 0.4992], ["Ba", 0.346, 0.8505, 0.5994], ["Ba", 0.2617, 0.5059, 0.452], ["Ba", 0.8604, 0.4307, 0.6411], ["O", 0.1885, 0.1641, 0.8329], ["Sc", 0.1948, 0.9579, 0.4344], ["O", 0.9072, 0.2178, 0.4763], ["O", 0.7224, 0.5598, 0.963], ["Sc", 0.8248, 0.9521, 0.82], ["O", 0.8271, 0.9451, 0.8743], ["O", 0.821, 0.823, 0.6268], ["Sc", 0.7408, 0.1143, 0.8778], ["O", 0.0112, 0.9525, 0.4249], ["Sc", 0.5158, 0.2198, 0.905], ["Sc", 0.2113, 0.0756, 0.5476], ["Sc", 0.4303, 0.1349, 0.5945], ["Ba", 0.6784, 0.0235, 0.6456], ["Ba", 0.1287, 0.4646, 0.5447], ["O", 0.0394, 0.5223, 0.42], ["O", 0.633, 0.1208, 0.9913], ["Ba", 0.773, 0.0399, 0.444], ["O", 0.6387, 0.8356, 0.6827], ["O", 0.4282, 0.3735, 0.8813], ["Ba", 0.329, 0.8188, 0.7791], ["O", 0.1756, 0.9023, 0.5494], ["O", 0.4899, 0.2798, 0.957], ["O", 0.4852, 0.1545, 0.649], ["O", 0.395, 0.0972, 0.8032], ["O", 0.8819, 0.4083, 0.7111], ["Ba", 0.8156, 0.1819, 0.5364], ["Sc", 0.2711, 0.2955, 0.8648], ["Ba", 0.998, 0.013, 0.93], ["O", 0.5175, 0.2651, 0.4799], ["O", 0.7915, 0.9637, 0.9654], ["Ba", 0.5177, 0.5178, 0.9347]]}, "structure_after_r2scan": {"lattice_angstrom": [[11.229, 0.0, 0.0], [0.0, 11.229, 0.0], [0.0, 0.0, 36.979]], "sites_fractional": [["Ge", 0.0203, 0.0031, 0.3772], ["Ge", 0.1757, 0.2361, 0.3962], ["Ge", 0.9797, 0.476, 0.3785], ["Ge", 0.2558, 0.7713, 0.3796], ["Ge", 0.4698, 0.9894, 0.3814], ["Ge", 0.7546, 0.2814, 0.3786], ["Ge", 0.5228, 0.5084, 0.3776], ["Ge", 0.7202, 0.7346, 0.3841], ["Ge", 0.3671, 0.1306, 0.3408], ["Ge", 0.3698, 0.6201, 0.3449], ["Ge", 0.8683, 0.1247, 0.3456], ["Ge", 0.8677, 0.6279, 0.3436], ["Si", 0.1246, 0.3625, 0.3432], ["Si", 0.1263, 0.8727, 0.3372], ["Si", 0.6302, 0.3831, 0.3365], ["Si", 0.6154, 0.8747, 0.3439], ["Si", 0.2508, 0.0013, 0.3031], ["Si", 0.2459, 0.4947, 0.3062], ["Si", 0.7449, 0.9968, 0.3066], ["Si", 0.7539, 0.505, 0.3026], ["Ge", 0.9971, 0.2454, 0.3049], ["Ge", 0.9971, 0.7466, 0.3038], ["Ge", 0.5002, 0.2508, 0.3038], ["Ge", 0.4957, 0.7492, 0.3052], ["Ge", 0.1264, 0.1236, 0.2657], ["Ge", 0.3736, 0.3764, 0.2657], ["Ge", 0.1264, 0.6236, 0.2657], ["Ge", 0.3736, 0.8764, 0.2657], ["Ge", 0.6264, 0.1236, 0.2657], ["Ge", 0.8736, 0.3764, 0.2657], ["Ge", 0.6264, 0.6236, 0.2657], ["Ge", 0.8736, 0.8764, 0.2657], ["Ge", 0.0014, 0.9986, 0.2269], ["Ge", 0.2486, 0.2514, 0.2269], ["Ge", 0.0014, 0.4986, 0.2269], ["Ge", 0.2486, 0.7514, 0.2269], ["Ge", 0.5014, 0.9986, 0.2269], ["Ge", 0.7486, 0.2514, 0.2269], ["Ge", 0.5014, 0.4986, 0.2269], ["Ge", 0.7486, 0.7514, 0.2269], ["Ge", 0.3736, 0.1236, 0.1889], ["Ge", 0.3736, 0.6236, 0.1889], ["Ge", 0.8736, 0.1236, 0.1889], ["Ge", 0.8736, 0.6236, 0.1889], ["Si", 0.1264, 0.3764, 0.1889], ["Si", 0.1264, 0.8764, 0.1889], ["Si", 0.6264, 0.3764, 0.1889], ["Si", 0.6264, 0.8764, 0.1889], ["Si", 0.2486, 0.9986, 0.1518], ["Si", 0.2486, 0.4986, 0.1518], ["Si", 0.7486, 0.9986, 0.1518], ["Si", 0.7486, 0.4986, 0.1518], ["Ge", 0.0014, 0.2514, 0.1518], ["Ge", 0.0014, 0.7514, 0.1518], ["Ge", 0.5014, 0.2514, 0.1518], ["Ge", 0.5014, 0.7514, 0.1518], ["Ge", 0.1264, 0.1236, 0.1139], ["Ge", 0.3736, 0.3764, 0.1139], ["Ge", 0.1264, 0.6236, 0.1139], ["Ge", 0.3736, 0.8764, 0.1139], ["Ge", 0.6264, 0.1236, 0.1139], ["Ge", 0.8736, 0.3764, 0.1139], ["Ge", 0.6264, 0.6236, 0.1139], ["Ge", 0.8736, 0.8764, 0.1139], ["Ge", 0.0026, 0.9996, 0.0738], ["Ge", 0.2477, 0.2522, 0.0733], ["Ge", 0.9998, 0.502, 0.0747], ["Ge", 0.2478, 0.7527, 0.0759], ["Ge", 0.4994, 0.0003, 0.0753], ["Ge", 0.7478, 0.2526, 0.0753], ["Ge", 0.5013, 0.4987, 0.074], ["Ge", 0.7493, 0.7515, 0.0743], ["Ge", 0.3714, 0.1185, 0.0351], ["Ge", 0.3752, 0.6296, 0.0379], ["Ge", 0.8689, 0.1231, 0.0373], ["Ge", 0.875, 0.6266, 0.0354], ["Si", 0.1267, 0.3845, 0.0359], ["Si", 0.1302, 0.8748, 0.0362], ["Si", 0.6326, 0.381, 0.0356], ["Si", 0.6253, 0.8783, 0.0381], ["Si", 0.2722, 0.9674, 0.9976], ["Si", 0.2347, 0.5307, 0.9996], ["Si", 0.7306, 0.0136, 0.0002], ["Si", 0.7717, 0.4883, 0.9973], ["Ge", 0.9727, 0.2747, 0.0013], ["Ge", 0.0209, 0.7362, 0.997], ["Ge", 0.5282, 0.2278, 0.0008], ["Ge", 0.4959, 0.762, 0.9988], ["Sc", 0.4894, 0.6075, 0.5436], ["Sc", 0.4933, 0.3028, 0.5329], ["Ba", 0.3262, 0.486, 0.7559], ["O", 0.9086, 0.1572, 0.8793], ["O", 0.8631, 0.4898, 0.4851], ["O", 0.9167, 0.5059, 0.5734], ["O", 0.1092, 0.3558, 0.4837], ["O", 0.988, 0.3087, 0.8115], ["O", 0.4097, 0.7458, 0.5207], ["O", 0.425, 0.6118, 0.8167], ["O", 0.6563, 0.2599, 0.881], ["O", 0.1976, 0.0348, 0.4761], ["O", 0.5137, 0.0481, 0.4234], ["Ba", 0.5676, 0.3828, 0.8279], ["Ba", 0.9752, 0.6996, 0.4558], ["Ba", 0.441, 0.8884, 0.9118], ["Sc", 0.2993, 0.9956, 0.8417], ["O", 0.192, 0.8489, 0.8428], ["O", 0.6224, 0.6146, 0.3992], ["O", 0.0444, 0.5659, 0.8512], ["Sc", 0.5961, 0.7802, 0.7314], ["O", 0.455, 0.8721, 0.8365], ["Sc", 0.5788, 0.2804, 0.6373], ["Sc", 0.5489, 0.97, 0.799], ["Sc", 0.5572, 0.7047, 0.8364], ["O", 0.1619, 0.6387, 0.7921], ["O", 0.4565, 0.2984, 0.7695], ["O", 0.7513, 0.6691, 0.7313], ["Ba", 0.6626, 0.4399, 0.7278], ["O", 0.7424, 0.2183, 0.6311], ["O", 0.7785, 0.7953, 0.4228], ["O", 0.4165, 0.4581, 0.521], ["O", 0.3026, 0.2532, 0.4224], ["O", 0.6713, 0.2433, 0.4166], ["Ba", 0.9339, 0.3743, 0.8979], ["Sc", 0.7826, 0.6904, 0.6729], ["Sc", 0.0569, 0.4704, 0.8013], ["Sc", 0.4845, 0.2341, 0.4293], ["O", 0.1879, 0.7614, 0.4227], ["O", 0.4997, 0.2866, 0.5884], ["O", 0.1015, 0.4399, 0.7458], ["Ba", 0.0063, 0.2198, 0.745], ["O", 0.015, 0.2206, 0.9593], ["O", 0.9323, 0.0473, 0.7979], ["O", 0.254, 0.3713, 0.8172], ["O", 0.9763, 0.7795, 0.9544], ["Ba", 0.4953, 0.592, 0.6577], ["O", 0.5193, 0.3667, 0.6805], ["O", 0.2722, 0.0545, 0.601], ["O", 0.7084, 0.5399, 0.6591], ["O", 0.8698, 0.3885, 0.985], ["Ba", 0.6899, 0.8072, 0.5674], ["Sc", 0.79, 0.6644, 0.7872], ["O", 0.5311, 0.9647, 0.5839], ["O", 0.6635, 0.6139, 0.5279], ["O", 0.6643, 0.8156, 0.7951], ["O", 0.5471, 0.6891, 0.891], ["O", 0.5953, 0.0399, 0.9063], ["O", 0.8578, 0.3879, 0.3988], ["O", 0.1405, 0.6266, 0.4977], ["O", 0.9111, 0.7772, 0.8073], ["O", 0.2145, 0.0199, 0.9618], ["Sc", 0.0653, 0.7264, 0.8278], ["O", 0.15, 0.3292, 0.895], ["O", 0.2293, 0.1887, 0.741], ["O", 0.7131, 0.9943, 0.5109], ["O", 0.909, 0.537, 0.7762], ["O", 0.3795, 0.875, 0.9866], ["Sc", 0.0825, 0.1787, 0.4847], ["Sc", 0.302, 0.214, 0.7869], ["Sc", 0.9629, 0.5218, 0.7249], ["Sc", 0.7901, 0.4914, 0.5359], ["O", 0.4763, 0.4259, 0.4154], ["O", 0.0491, 0.2385, 0.4233], ["Ba", 0.2732, 0.5548, 0.8644], ["Sc", 0.9562, 0.3701, 0.4554], ["Sc", 0.0033, 0.1524, 0.8333], ["O", 0.1677, 0.0755, 0.3867], ["O", 0.9556, 0.6151, 0.6754], ["O", 0.4641, 0.6646, 0.7285], ["O", 0.3057, 0.4786, 0.9657], ["O", 0.5282, 0.9412, 0.7445], ["O", 0.5104, 0.6719, 0.5922], ["O", 0.6808, 0.58, 0.8202], ["O", 0.0755, 0.1687, 0.5384], ["O", 0.3541, 0.1062, 0.884], ["O", 0.3521, 0.8917, 0.3975], ["Ba", 0.0105, 0.6904, 0.6117], ["O", 0.6808, 0.0566, 0.823], ["O", 0.1321, 0.6235, 0.9873], ["Ba", 0.2418, 0.2564, 0.9528], ["Sc", 0.2326, 0.7311, 0.5297], ["O", 0.6799, 0.3521, 0.5321], ["Ba", 0.4345, 0.145, 0.7144], ["Ba", 0.7629, 0.7715, 0.9231], ["O", 0.3813, 0.1443, 0.5398], ["Ba", 0.6388, 0.4644, 0.4656], ["O", 0.2165, 0.645, 0.5757], ["Ba", 0.4849, 0.9775, 0.5034], ["Ba", 0.348, 0.8313, 0.6026], ["Ba", 0.2684, 0.491, 0.4558], ["Ba", 0.8725, 0.3971, 0.6411], ["O", 0.1859, 0.1344, 0.8307], ["Sc", 0.191, 0.9526, 0.432], ["O", 0.9059, 0.2094, 0.4789], ["O", 0.7192, 0.5518, 0.9621], ["Sc", 0.8185, 0.9269, 0.8177], ["O", 0.8204, 0.9227, 0.872], ["O", 0.8219, 0.7959, 0.6265], ["Sc", 0.7324, 0.0915, 0.8747], ["O", 0.0078, 0.9501, 0.4224], ["Sc", 0.5108, 0.198, 0.9042], ["Sc", 0.2152, 0.065, 0.5507], ["Sc", 0.436, 0.113, 0.5945], ["Ba", 0.6851, 0.9883, 0.6463], ["Ba", 0.1294, 0.4445, 0.5466], ["O", 0.0419, 0.5108, 0.4208], ["O", 0.6345, 0.1159, 0.9898], ["Ba", 0.7734, 0.0357, 0.4471], ["O", 0.6288, 0.7935, 0.6786], ["O", 0.4152, 0.351, 0.8834], ["Ba", 0.3239, 0.7861, 0.7786], ["O", 0.1965, 0.8916, 0.5476], ["O", 0.4855, 0.2666, 0.9563], ["O", 0.5029, 0.1245, 0.6467], ["O", 0.3833, 0.0552, 0.7973], ["O", 0.8753, 0.3781, 0.7101], ["Ba", 0.8148, 0.1646, 0.543], ["Sc", 0.266, 0.266, 0.8633], ["Ba", 0.9937, 0.0071, 0.9306], ["O", 0.5141, 0.253, 0.4788], ["O", 0.7929, 0.9554, 0.9661], ["Ba", 0.5149, 0.5018, 0.9341]]}, "definitions": "The barrier for holes is the channel's valence edge less the insulator's, and that for electrons is the insulator's conduction edge less the channel's. By our own rule, the glass's valence edge passes over one filled level for every 20 anions, which in oxides usually puts it 0.2 to 0.7 eV under the highest, and with nitrogen can put it further. Its conduction edge passes over up to as many empty levels that are spread over fewer than ten atoms.", "run_times": ["r²SCAN and HSE06 on the channel's crystal in our DFT code (8 atoms): 227 s on 16 vCPUs (AMD EPYC).", "melt, quench and vibrations of the glass with PET-MAD, 6 runs (99 atoms): 822 to 1,920 s each on 4 vCPUs (AMD EPYC, Intel Xeon).", "r²SCAN relaxation of the glass in our DFT code, 6 runs (99 atoms): 348 to 1,163 s each on 16 vCPUs (Intel Xeon).", "levels of the glass in our DFT code, once with HSE06 and twice with dielectric-dependent PBE0, 6 runs (99 atoms): 363 to 711 s each on 16 vCPUs (AMD EPYC, Intel Xeon).", "melt and quench of the insulator on the channel with PET-MAD, 10 runs (221 atoms): 769 to 3,725 s each on 16 vCPUs (AMD EPYC).", "r²SCAN relaxation of the stack in our DFT code, 10 runs (221 atoms): 287 to 853 s each on 16 vCPUs (AMD EPYC, Intel Xeon)."]}